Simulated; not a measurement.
{"formula": "La2Y2S3", "space_group": "C2/m", "property": "relaxed structure and formation energy", "method": {"name": "r²SCAN+rVV10", "program": "dft"}, "notes": ["A learned potential took the relaxation's first steps, and DFT finished it. No distortion of lower symmetry was looked for, except any that an order of spins or orbitals brings, so the crystal may be unstable against one.", "The hull is built from a list of measured and predicted phases of these elements, in the same method. Most of those were relaxed by a learned potential and then loosely by DFT, which in a few left the potential's cell as it was.", "In our tests the cohesive energies of 22 transition metals missed by 0.4 eV per atom on average, and a compound carries its elements' errors in proportion.", "The states at the Fermi level are averaged over about 0.1 eV.", "A label such as S1 counts that element's sites, in the structure's order.", "Our list of phases has no other structure of this formula, so none was compared."], "values": {"formation_energy_eV_per_atom": -2.025, "energy_above_hull_meV_per_atom": 47, "cohesive_energy_eV_per_atom": 5.79, "band_gap_eV": 0.0, "states_at_fermi_level_per_eV_per_atom": 0.54, "unenhanced_sommerfeld_coefficient_mJ_per_K2_per_mol_of_atoms": 1.28, "density_g_per_cm3": 5.06, "volume_Å3_per_atom": 25.87, "magnetic_order": "none", "dimensions_of_bonding": 3, "is_polar": false, "nearest_neighbours_Å": {"Y–S": 2.72, "La–S": 2.89}, "neighbours": {"La": "5 S (1 at 2.89, 2 at 2.91 and 2 at 2.92 Å), 7 Y (4 at 3.95, 1 at 3.96 and 2 at 4.02 Å) and 5 La (2 at 4.02, 2 at 4.08 and 1 at 4.21 Å)", "Y": "4 S (2 at 2.72 and 2 at 2.73 Å) [YS₄, with angles of 90, 92, 95 and 177°]", "S1": "2 Y at 2.72 Å and 4 La at 2.91 Å", "S2": "3 Y (1 at 2.72 and 2 at 2.73 Å) and 3 La (1 at 2.89 and 2 at 2.92 Å)"}, "shortest_distances_of_other_pairs_Å": {"Y–Y": 3.87}, "lowest_mixture_of_other_formulas": [{"formula": "LaS", "space_group": "Fm-3m", "share_of_atoms": 0.571, "formation_energy_eV_per_atom": -2.466, "structure_is_from": "the Materials Project"}, {"formula": "Y6S5", "space_group": "C2/m", "share_of_atoms": 0.314, "formation_energy_eV_per_atom": -2.107, "structure_is_from": "Alexandria"}, {"formula": "Y", "share_of_atoms": 0.114}], "energy_above_that_mixture_meV_per_atom": 47}, "structure": {"cell": {"a": 13.457, "b": 4.019, "c": 6.879, "beta": 103.26}, "sites": [["La", "4i", 0.3779, 0, 0.1439], ["Y", "4i", 0.1311, 0, 0.366], ["S", "2a", 0, 0, 0], ["S", "4i", 0.2543, 0, 0.7397]], "relaxed_in": "r²SCAN+rVV10", "before_relaxation": {"source": "a calculated one from the Alexandria database", "space_group": "C2/m", "cell": {"a": 13.48, "b": 4.033, "c": 6.91, "beta": 103.05}, "sites": [["La", "4i", 0.3771, 0, 0.1401], ["Y", "4i", 0.1317, 0, 0.3657], ["S", "2a", 0, 0, 0], ["S", "4i", 0.2535, 0, 0.7402]]}}, "notes_on_the_results": {"notes": ["Through its 5 S, La shares edges with 5 La and 3 Y, and corners with 2 La (La–S–La 180°) and 7 Y. Through its 4 S, Y shares edges with 3 La and 2 Y, and corners with 7 La and 3 Y (Y–S–Y 95 to 180°).", "The formation energy is relative to double hcp La, hcp Y (ferromagnetic in r²SCAN+rVV10, unlike the real metal; the moments lower that metal by about 40 meV per Y atom) and orthorhombic S₈.", "No lower state came from starting with parallel or opposed spins."], "on_the_method": {"known_error": "On compounds with a large volume per atom in our tests, it missed measured formation enthalpies by 0.06 eV per atom and volumes by 1.7% on average. Its competing phases and elements may have used any of our builds. Put on one zero, their energies agreed within 0.13 meV per atom in nine of ten, but about one magnetic run in fifty ended in another state."}}, "run_times": {"relaxation_and_ground_state": ["The learned potential PET-MAD, first guess at the structure, which DFT may not use (7 atoms): 12 s on 4 vCPUs (AMD EPYC).", "r²SCAN+rVV10 single point, 5 runs (7 atoms): from 9 s (200 k-points, light settings) to 13 s (240 k-points, light settings) on 4 vCPUs (AMD EPYC), summing to 58 s.", "r²SCAN+rVV10 single point, 9 runs: from 9 s (7 atoms, 200 k-points, spin-polarised, light settings) to 15 s (14 atoms, 120 k-points, spin-polarised, light settings) on 16 vCPUs (AMD EPYC), summing to 1.8 min.", "r²SCAN+rVV10 relaxation (7 atoms, 225 k-points, 5 steps): 10 s on 16 vCPUs (AMD EPYC).", "r²SCAN+rVV10 single point with band energies (7 atoms, 240 k-points, bands at 366 k-points): 14 s on 16 vCPUs (AMD EPYC).", "Together these used 39 vCPU-minutes."]}}